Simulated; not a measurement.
{"material": "amorphous Al₅₃B₄₀Si₇ oxide", "nominal_atomic_percent": {"Al": 20.91, "B": 15.78, "O": 60.55, "Si": 2.76}, "how_its_cells_were_made": "The learned potential PET-MAD-S 1.6 cooled 6 melts of about 99 atoms (starting temperature 3400 to 3800 K) at 94 to 100 K/ps, with its pressure corrected to DFT's, to 45% of their starting temperature, and then to 300 K in a few ps. VASP, in r²SCAN+rVV10 without spin, then relaxed each glass's atoms and volume at 0 K. Springs kept the hot anions from pairing. So fast a quench leaves more disorder than a real glass has, and the composition may really crystallise or unmix.", "cell": "Number 4 of 6. One cell's values scatter about the glass's.", "atoms_in_the_cell": {"Al": 20, "B": 16, "O": 60, "Si": 3}, "structure": {"method": "A learned potential's quench, last relaxed in r²SCAN+rVV10 by our DFT code.", "cubic_cell_side_angstrom": 10.525, "positions_angstrom": {"Al": [[7.27, 6.68, 6.82], [5.24, 6.0, 4.0], [10.35, 0.01, 4.19], [3.67, 2.09, 1.02], [6.23, 4.42, 5.99], [7.14, 5.98, 1.17], [9.36, 9.71, 7.02], [10.07, 1.9, 5.97], [10.19, 3.08, 3.02], [2.39, 7.07, 5.38], [4.54, 2.94, 3.82], [5.88, 8.04, 9.3], [7.4, 8.79, 1.1], [4.88, 10.15, 1.11], [3.71, 7.29, 2.31], [4.81, 2.18, 7.7], [8.0, 1.61, 8.35], [2.94, 8.19, 10.28], [0.32, 7.58, 8.72], [7.54, 4.48, 9.18]], "B": [[0.02, 5.58, 4.41], [3.2, 7.13, 8.15], [2.02, 2.05, 7.26], [9.73, 5.83, 10.27], [5.13, 4.11, 9.97], [7.2, 2.17, 5.7], [0.92, 6.95, 1.28], [0.98, 1.75, 0.71], [3.77, 0.49, 3.58], [2.21, 9.57, 4.21], [3.96, 4.43, 1.63], [7.09, 10.19, 5.28], [5.37, 0.51, 9.42], [2.83, 0.24, 8.75], [5.99, 8.84, 3.36], [10.07, 7.03, 6.24]], "O": [[3.23, 2.61, 7.08], [10.47, 8.83, 9.79], [3.59, 9.69, 3.98], [7.1, 5.03, 7.54], [4.38, 5.64, 1.96], [1.87, 0.84, 8.0], [6.38, 9.23, 4.57], [6.25, 9.62, 2.2], [8.85, 6.62, 6.09], [2.02, 7.27, 8.87], [3.93, 8.65, 1.17], [8.45, 5.42, 0.03], [5.42, 7.61, 3.13], [1.42, 10.46, 3.56], [3.48, 3.41, 2.42], [9.72, 6.37, 3.67], [0.32, 4.34, 4.13], [0.61, 6.33, 5.57], [0.12, 5.99, 0.75], [9.15, 0.17, 8.54], [6.98, 7.8, 8.06], [3.34, 6.65, 3.99], [8.61, 3.49, 2.44], [2.64, 9.74, 9.59], [5.01, 1.19, 0.17], [6.2, 4.85, 10.4], [1.73, 8.62, 5.03], [3.89, 1.48, 4.46], [2.23, 1.76, 0.18], [3.92, 0.71, 2.22], [4.07, 3.88, 0.34], [6.33, 1.11, 8.55], [9.36, 9.16, 3.72], [6.77, 5.28, 2.83], [8.38, 2.04, 6.62], [3.28, 6.86, 6.86], [5.14, 3.54, 8.79], [10.34, 0.12, 5.96], [6.52, 7.45, 0.32], [5.65, 9.69, 9.94], [0.86, 2.6, 6.77], [6.96, 0.99, 4.95], [0.04, 0.87, 0.19], [8.25, 7.5, 1.99], [8.32, 2.99, 9.26], [4.85, 4.39, 4.74], [0.42, 7.93, 2.08], [7.82, 9.71, 6.29], [2.27, 6.99, 1.04], [0.66, 2.57, 1.74], [7.46, 3.5, 4.86], [6.01, 2.65, 6.43], [4.17, 0.64, 8.51], [10.35, 8.13, 7.09], [10.0, 6.11, 8.98], [8.41, 9.95, 0.42], [4.22, 7.41, 9.08], [5.98, 2.76, 2.82], [6.21, 6.2, 5.51], [9.94, 1.76, 4.19]], "Si": [[7.24, 3.69, 3.18], [9.72, 10.23, 10.07], [9.55, 7.79, 2.93]]}}, "density": {"method": "The volume that VASP's r²SCAN+rVV10 gave after the learned potential's quench.", "known_error": "It was 4% from the measured density (root mean square) in 45 oxide glasses and dense films.", "g_per_cm3": 2.5}, "thermal_conductivity": {"method": "Calculated by the harmonic theory of Allen and Feldman, in r²SCAN+rVV10 without spin, by our plane-wave PAW DFT code. That relaxed the cell's atoms again at its volume, to 0.003 eV/Å, and found its force constants by perturbation theory, at 500 eV and Γ. They were interpolated to 4×4×4 wavevectors, with the long-ranged forces of the Born charges. A mode's diffusivity sums its couplings to the others by the heat flux, and we gave that sum's delta function a Gaussian's standard deviation of 1.7 meV, which is four spacings of the lower half of the modes. The modes have Bose–Einstein statistics, and the structure is frozen at every temperature. Anharmonicity, the long free paths of sound waves, any electrons' heat and a film's interfaces are left out.", "known_error": "It usually reads low, and it failed its check on films. For about 55 bulk oxide glasses at room temperature, it gave a median 0.8 of the measured value, and 0.65 to 1.1 for eight in ten. About a quarter of those were measured as diffusivities, which we multiplied by our own heat capacities. For 19 oxide and nitride films the median was 0.8 too, but that range was 0.5 to 1.6, and it predicted the changes between one laboratory's films no better than assuming none. In–Zn and In–Ga–Zn oxides read 0.45 to 0.75, and no oxide of Hf or Zr could be checked. Other temperatures are nearly unchecked, and the cold values can be much lower still, as Si₃N₄'s was at 100 K.", "at_300_k_w_per_m_k": 0.933, "along_x_y_and_z_at_300_k_w_per_m_k": [0.866, 0.962, 0.971], "by_temperature_w_per_m_k": {"100 K": 0.414, "150 K": 0.607, "200 K": 0.75, "250 K": 0.855, "300 K": 0.933, "400 K": 1.04, "500 K": 1.1, "600 K": 1.14}}, "dielectric_response": {"method": "Perturbation theory in r²SCAN+rVV10 by our DFT code, on a shifted 2×2×2 mesh, with the ions' part from the harmonic modes at Γ. One soft mode can dominate that part in a cell.", "known_error": "These weren't themselves checked against measurements. In 356 oxide cells both constants were a median 2% above those of a method in VASP, whose static constant erred by about 25% against measured oxides. That one was 1.6 to 1.8 times too high for five of nine films with much La or Zr, and only 0.4 to 0.6 of the four highest measured constants, those of Nb₂O₅, SrTa₂O₆, LaLuO₃ and a bismuth borate.", "electronic_dielectric_constant": 2.45, "static_dielectric_constant": 5.5, "mean_born_charges_e": {"Al": 2.75, "B": 2.22, "O": -1.67, "Si": 3.16}}, "run_times": ["r²SCAN+rVV10 relaxation, perturbation theory with a field and Allen–Feldman sums in our DFT code (99 atoms): 350 s on 16 vCPUs (AMD EPYC)."]}